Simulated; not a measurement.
{"formula": "NaLiCO3", "space_group": "P-62m", "property": "lattice thermal conductivity", "of": {"temperature_K": 300}, "method": {"name": "harmonic phonons by finite displacements in r²SCAN", "program": "Our DFT code for the forces and phonopy 4.13 for the interpolation, with our own scripts for the force constants and sums", "known_error": "In our tests of r²SCAN, 11 of 136 crystals with a measured structure had an imaginary mode, and in 7 crystals whose lowest mode was at 20i to 73i cm⁻¹, VASP's lay within 9 cm⁻¹ of it."}, "notes": ["The remaining notes are on the crystal's structure and ground state.", "The gap in r²SCAN is typically 20 to 30% too narrow, by our tests."], "caution": "Some of these results are doubtful; see the notes after them.", "values": {"conductivity_W_per_m_K": null}, "structure": {"cell": {"a": 8.305, "c": 3.316}, "sites": [["Na", "3f", 0.3476, 0, 0], ["Li", "3g", 0.7129, 0, 0.5], ["C", "1a", 0, 0, 0], ["C", "2d", "1/3", "2/3", 0.5], ["O", "3f", 0.8452, 0, 0], ["O", "6k", 0.2374, 0.4879, 0.5]], "relaxed_in": "r²SCAN", "starting_structure": "a calculated one from the Open Quantum Materials Database"}, "ground_state": {"method": "r²SCAN", "program": "our DFT code", "energy_above_hull_meV_per_atom": 13, "magnetic_order": "none"}, "notes_on_the_results": {"notes": ["No conductivity was calculated, since the Boltzmann equation needs every phonon to be real.", "There are imaginary modes at 3 of the 6 wavevectors that were calculated. The lowest calculated mode is 58i cm⁻¹ at Γ. It has 74% of its kinetic energy on O and 19% on Na, and moves the atoms mostly perpendicular to c. O moves furthest. So the crystal would distort at 0 K, unless zero-point motion prevents it. Heat can make such a structure stable, which harmonic phonons can't show.", "The remaining notes are on the crystal's structure and ground state.", "The crystal lies 13 meV per atom above another structure of this formula, a measured one (COD 2004377) in space group P1."]}, "run_times": {"this_property": ["Our DFT code, r²SCAN single point (18 atoms, 96 k-points): 13 s on 4 vCPUs (AMD EPYC).", "Our DFT code, r²SCAN single point, 75 runs: from 6 s (18 atoms, 96 k-points) to 29 s (72 atoms, 24 k-points) on 16 vCPUs, summing to 19 min.", "Our DFT code, r²SCAN DFPT permittivity and Born charges with their ground state (18 atoms, 63 k-points, further k-points of its own for the field's response): 12 s on 16 vCPUs (AMD EPYC).", "phonopy, phonon spectrum and thermal properties from given force constants (18 atoms): 5 s on 4 vCPUs (AMD EPYC).", "phonopy, phonon density of states from given force constants (18 atoms): 3 s on 4 vCPUs (AMD EPYC).", "Together these used 5.1 vCPU-hours."]}}